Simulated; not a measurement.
{"material": "amorphous Si₄₀Al₃₁Hf₂₉ oxynitride with 26% N", "nominal_atomic_percent": {"Al": 11.77, "Hf": 11.02, "N": 16.12, "O": 45.89, "Si": 15.19}, "how_its_cells_were_made": "The learned potential PET-MAD-S 1.6 cooled 6 melts of about 100 atoms (starting temperature 3600 to 4400 K) at 80 to 98 K/ps, with its pressure corrected to DFT's, to 45% of their starting temperature, and then to 300 K in a few ps. VASP, in r²SCAN+rVV10 without spin, then relaxed each glass's atoms and volume at 0 K. Springs kept the hot anions from pairing. So fast a quench leaves more disorder than a real glass has, and the composition may really crystallise or unmix.", "cell": "Number 1 of 6. One cell's values scatter about the glass's.", "atoms_in_the_cell": {"Al": 12, "Hf": 11, "N": 16, "O": 46, "Si": 15}, "structure": {"method": "A learned potential's quench, last relaxed in r²SCAN+rVV10 by our DFT code.", "cubic_cell_side_angstrom": 10.759, "positions_angstrom": {"Al": [[5.78, 3.88, 3.5], [1.91, 6.89, 7.34], [4.33, 2.6, 7.02], [8.71, 2.68, 7.54], [3.98, 7.43, 10.11], [5.47, 10.45, 7.29], [5.43, 10.16, 3.47], [4.78, 7.43, 6.98], [10.39, 8.49, 6.97], [5.08, 10.1, 10.55], [5.6, 1.63, 1.34], [5.22, 6.99, 3.66]], "Hf": [[7.11, 4.01, 10.13], [3.12, 9.2, 5.26], [8.4, 10.2, 5.58], [3.26, 5.02, 5.44], [1.24, 5.66, 10.73], [10.75, 5.09, 5.69], [8.58, 10.24, 8.82], [3.63, 4.57, 1.62], [2.61, 9.85, 8.68], [0.39, 0.22, 0.52], [2.82, 1.85, 3.76]], "N": [[0.81, 3.98, 9.56], [6.92, 7.54, 4.34], [6.64, 0.1, 4.68], [6.42, 6.47, 6.85], [10.15, 4.24, 3.82], [10.39, 4.6, 1.14], [8.95, 6.46, 2.69], [3.31, 7.03, 5.87], [10.45, 7.11, 0.35], [1.2, 1.06, 4.78], [6.11, 10.63, 1.74], [2.92, 0.05, 6.82], [1.75, 4.9, 7.05], [7.87, 5.79, 0.22], [4.51, 5.25, 3.63], [3.12, 2.62, 5.61]], "O": [[10.58, 2.02, 0.48], [0.95, 0.0, 2.36], [4.42, 1.04, 0.15], [4.49, 8.58, 3.68], [3.85, 0.15, 3.9], [6.8, 2.45, 0.46], [4.95, 9.06, 6.39], [8.18, 1.67, 6.07], [5.51, 4.95, 0.89], [4.83, 4.31, 6.78], [3.23, 6.07, 0.13], [9.11, 10.47, 0.36], [6.07, 2.91, 4.88], [3.57, 9.08, 10.61], [1.32, 9.14, 4.44], [8.58, 5.61, 5.28], [0.76, 9.43, 9.93], [5.63, 1.41, 6.82], [3.83, 2.42, 8.65], [7.39, 4.34, 3.11], [10.13, 3.74, 7.15], [4.67, 10.29, 8.81], [4.75, 2.73, 2.5], [0.21, 6.92, 6.38], [9.85, 10.2, 7.05], [3.09, 3.22, 0.28], [1.57, 5.03, 4.36], [1.87, 3.2, 2.61], [8.99, 3.6, 9.7], [1.23, 2.13, 7.5], [8.09, 8.87, 1.99], [1.48, 8.71, 7.36], [9.62, 8.27, 8.66], [7.2, 10.07, 7.46], [7.32, 3.8, 7.74], [6.92, 9.86, 10.24], [8.85, 1.34, 8.65], [9.71, 10.29, 4.11], [6.25, 7.08, 2.09], [5.68, 7.44, 10.41], [1.18, 6.94, 9.09], [3.64, 7.53, 8.38], [1.79, 5.53, 1.99], [8.71, 8.15, 6.11], [2.08, 0.81, 9.96], [5.69, 5.04, 9.09]], "Si": [[6.64, 1.58, 5.48], [0.79, 4.45, 2.84], [7.69, 7.57, 2.84], [0.03, 7.96, 9.74], [6.14, 4.94, 7.56], [8.71, 5.04, 3.64], [9.35, 6.03, 1.04], [3.3, 1.95, 10.08], [1.99, 1.36, 6.27], [7.59, 10.06, 0.99], [0.55, 10.48, 3.95], [6.33, 6.34, 0.6], [10.32, 3.46, 10.6], [0.93, 3.69, 7.92], [7.63, 6.95, 5.75]]}}, "density": {"method": "The volume that VASP's r²SCAN+rVV10 gave after the learned potential's quench.", "known_error": "It was 4% from the measured density (root mean square) in 45 oxide glasses and dense films.", "g_per_cm3": 4.89}, "thermal_conductivity": {"method": "Calculated by the harmonic theory of Allen and Feldman, in r²SCAN+rVV10 without spin, by our plane-wave PAW DFT code. That relaxed the cell's atoms again at its volume, to 0.003 eV/Å, and found its force constants by perturbation theory, at 500 eV and Γ. They were interpolated to 4×4×4 wavevectors, with the long-ranged forces of the Born charges. A mode's diffusivity sums its couplings to the others by the heat flux, and we gave that sum's delta function a Gaussian's standard deviation of 1.4 meV, which is four spacings of the lower half of the modes. The modes have Bose–Einstein statistics, and the structure is frozen at every temperature. Anharmonicity, the long free paths of sound waves, any electrons' heat and a film's interfaces are left out.", "known_error": "It usually reads low, and it failed its check on films. For about 55 bulk oxide glasses at room temperature, it gave a median 0.8 of the measured value, and 0.65 to 1.1 for eight in ten. About a quarter of those were measured as diffusivities, which we multiplied by our own heat capacities. For 19 oxide and nitride films the median was 0.8 too, but that range was 0.5 to 1.6, and it predicted the changes between one laboratory's films no better than assuming none. In–Zn and In–Ga–Zn oxides read 0.45 to 0.75, and no oxide of Hf or Zr could be checked. Other temperatures are nearly unchecked, and the cold values can be much lower still, as Si₃N₄'s was at 100 K.", "at_300_k_w_per_m_k": 0.774, "along_x_y_and_z_at_300_k_w_per_m_k": [0.734, 0.797, 0.791], "by_temperature_w_per_m_k": {"100 K": 0.333, "150 K": 0.49, "200 K": 0.612, "250 K": 0.704, "300 K": 0.774, "400 K": 0.867, "500 K": 0.923, "600 K": 0.958}}, "dielectric_response": {"method": "Perturbation theory in r²SCAN+rVV10 by our DFT code, on a shifted 2×2×2 mesh, with the ions' part from the harmonic modes at Γ. One soft mode can dominate that part in a cell.", "known_error": "These weren't themselves checked against measurements. In 356 oxide cells both constants were a median 2% above those of a method in VASP, whose static constant erred by about 25% against measured oxides. That one was 1.6 to 1.8 times too high for five of nine films with much La or Zr, and only 0.4 to 0.6 of the four highest measured constants, those of Nb₂O₅, SrTa₂O₆, LaLuO₃ and a bismuth borate.", "electronic_dielectric_constant": 3.41, "static_dielectric_constant": 10.4, "mean_born_charges_e": {"Al": 2.88, "Hf": 4.38, "N": -2.39, "O": -2.04, "Si": 3.31}}, "run_times": ["r²SCAN+rVV10 relaxation, perturbation theory with a field and Allen–Feldman sums in our DFT code (100 atoms): 550 s on 16 vCPUs (AMD EPYC)."]}